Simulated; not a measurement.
{"formula": "La2SiO5", "space_group": "C2/c", "property": "lattice thermal conductivity", "of": {"temperature_K": 300}, "method": {"name": "the phonons' Boltzmann equation with three-phonon, four-phonon and isotope scattering, and wave-like tunnelling between branches, on forces from r²SCAN", "program": "The DFT code, phono3py 4.13 and FourPhonon 1.3, with our own scripts for the force constants", "known_error": "In our test of r²SCAN near 300 K on 44 crystals that are bonded in three dimensions, it lay typically 13% above single crystals' measured values and 50% above polycrystals', and one in ten was off by a factor of 2."}, "notes": ["The crystal is taken as perfectly ordered, and any mixing of its elements on one kind of site, as in a solid solution, would usually lower the conductivity, and greatly if their masses differ widely.", "The conductivity is a mean over directions, for the perfect lattice as it is at 0 K, whether or not that survives to this temperature.", "The force constants were fitted to the forces in 70 randomly displaced supercells, with Born charges found by perturbation theory with r²SCAN.", "The strongest bonds set the cubic forces' share, which says little of a loosely held atom.", "The carriers' medians are weighted by the heat that each mode carries, and that of the free path needn't be the product of the other two. These medians follow whichever modes still carry the heat, so more scattering can raise them.", "Branches are counted from the lowest at each wavevector.", "The phonons' mesh has 90 wavevectors, and a listed mode's share of the heat is that of all its equivalent wavevectors together. The modes nearest Γ also stand for the longer waves that the mesh misses, so their shares, and those of the lowest frequencies, depend on the mesh. The four-phonon rates are sampled at random, so the lifetime and share of a mode that is scattered mostly that way can be far off.", "Tunnelling between branches is in the conductivity, and is left out of the shares of the heat and of the medians.", "An element's sites are numbered in the order in which the structure lists them.", "Wavevectors q are in the reciprocal axes of the conventional cell.", "The remaining notes are on the crystal's structure and ground state.", "The gap in r²SCAN is typically 20 to 30% too narrow, by our tests."], "caution": "The crystal's structure or ground state is in some doubt; see the notes after the results.", "structure": {"cell": {"a": 11.433, "b": 11.853, "c": 11.655, "beta": 98.8}, "sites": [["La", "8f", 0.0253, 0.1383, 0.4294], ["La", "8f", 0.1411, 0.3571, 0.9302], ["La", "8f", 0.1915, 0.3327, 0.2575], ["Si", "4e", 0, 0.8725, 0.25], ["Si", "8f", 0.1683, 0.4023, 0.5595], ["O", "4e", 0, 0.248, 0.25], ["O", "8f", 0.0217, 0.0514, 0.637], ["O", "8f", 0.0595, 0.3123, 0.5389], ["O", "8f", 0.1155, 0.2077, 0.7898], ["O", "8f", 0.1293, 0.4818, 0.1197], ["O", "8f", 0.1659, 0.22, 0.0767], ["O", "8f", 0.2047, 0.4439, 0.4344], ["O", "8f", 0.2159, 0.1567, 0.3661]], "relaxed_in": "r²SCAN", "starting_structure": "a calculated one from the Materials Project"}, "values": {"conductivity_W_per_m_K": 1.6, "conductivity_by_axis_W_per_m_K": {"a": 1.9, "b": 1.2, "c": 1.7}, "principal_conductivities_W_per_m_K": [1.2, 1.7, 1.9], "isotopically_pure_conductivity_W_per_m_K": 1.6, "conductivity_in_100_nm_grains_W_per_m_K": 1.4, "conductivity_by_axis_within_one_100_nm_grain_W_per_m_K": {"a": 1.6, "b": 1.1, "c": 1.4}, "frequency_below_which_heat_is_carried_in_100_nm_grains_cm-1": {"50%": 44, "90%": 319}, "percent_of_heat_by_the_lowest_three_branches_in_100_nm_grains": 55, "lattice_thermal_diffusivity_mm2_per_s": 0.84, "isochoric_heat_capacity_MJ_per_m3_K": 1.92, "heat_carriers": {"median_free_path_nm": 19, "median_speed_km_per_s": 2.3, "median_lifetime_ps": 6.9, "percent_of_heat_capacity_that_carries_half_the_heat": 0.55}, "frequency_below_which_heat_is_carried_cm-1": {"50%": 37, "90%": 262}, "percent_of_heat_by_frequency_cm-1": {"0 to 50": 67, "50 to 100": 13, "100 to 150": 7, "150 to 200": 3, "200 to 250": 1, "250 to 300": 1, "300 to 350": 2, "350 to 400": 2, "400 to 450": 2, "over 450": 3}, "percent_of_heat_by_branch": {"1": 30, "2": 25, "3": 8, "4": 7, "5": 1, "6": 2, "7 to 144": 27}, "modes_that_carry_the_most_heat": [{"branch": 1, "at": "q = (1/5, 1/3, 0)", "equivalent_wavevectors": 4, "frequency_cm-1": 29, "speed_km_per_s": 3.3, "lifetime_ps": 14, "percent_of_heat": 5.7}, {"branch": 2, "at": "q = (1/5, 0, 0)", "equivalent_wavevectors": 2, "frequency_cm-1": 15, "speed_km_per_s": 2.6, "lifetime_ps": 52, "percent_of_heat": 4.2}, {"branch": 1, "at": "q = (0, 0, 1/3)", "equivalent_wavevectors": 2, "frequency_cm-1": 23, "speed_km_per_s": 2.3, "lifetime_ps": 33, "percent_of_heat": 4.2}, {"branch": 1, "at": "q = (1/5, 0, 0)", "equivalent_wavevectors": 2, "frequency_cm-1": 11, "speed_km_per_s": 2.4, "lifetime_ps": 57, "percent_of_heat": 3.8}, {"branch": 2, "at": "q = (0, 0, 1/3)", "equivalent_wavevectors": 2, "frequency_cm-1": 32, "speed_km_per_s": 3.2, "lifetime_ps": 13, "percent_of_heat": 3.2}, {"branch": 2, "at": "q = (1/5, 1/3, 0)", "equivalent_wavevectors": 4, "frequency_cm-1": 33, "speed_km_per_s": 2.7, "lifetime_ps": 11, "percent_of_heat": 3.0}, {"branch": 1, "at": "q = (1/5, 0, −1/3)", "equivalent_wavevectors": 2, "frequency_cm-1": 29, "speed_km_per_s": 3.0, "lifetime_ps": 15, "percent_of_heat": 2.8}, {"branch": 4, "at": "q = (0, 0, 1/3)", "equivalent_wavevectors": 2, "frequency_cm-1": 46, "speed_km_per_s": 4.1, "lifetime_ps": 6.5, "percent_of_heat": 2.6}], "heat_capacity_weighted_anharmonic_linewidth_percent_of_frequency": 3.2, "cubic_forces_at_classical_thermal_displacements_percent_of_harmonic": 14, "four_phonon_percent_of_heat_carrying_phonons_scattering": 19, "tunnelling_percent_of_conductivity": 32}, "ground_state": {"method": "r²SCAN", "program": "dft", "energy_above_hull_meV_per_atom": 76, "magnetic_order": "none"}, "notes_on_the_results": {"notes": ["The direction of the lowest principal value lies along b.", "The conductivity would be 19% higher without four-phonon scattering, and unchanged in the relaxation-time approximation.", "Our own correction for the longest sound waves, which phono3py's mesh samples poorly, gives 12% of the conductivity.", "The grains' walls are taken to scatter every phonon. The conductivity in grains includes 0.52 W/(m K) of tunnelling, which was calculated again with the walls' scattering added to the modes' widths. The values by axis within one grain include tunnelling.", "Tunnelling isn't calculated again for the mean values without four-phonon scattering and with one isotope of each element, but is held at 0.51 W/(m K).", "By the fitted force constants, the lowest optical mode at Γ is 47 cm⁻¹, with 76% of its kinetic energy on La (42% on La3 and 21% on La2) and 21% on O; and the lowest mode of the waves that double the cell, at the zone-boundary point q = (1, 0, 0), is 33 cm⁻¹, moving the atoms mostly along a, with 84% of its kinetic energy on La (31% on La1 and 29% on La3) and 13% on O. Under 40 cm⁻¹ the fit can be off by tens of cm⁻¹, and can hide a weak instability. A mode can be low because its atoms are heavy, so these shares needn't show which atom is held most loosely.", "A separate calculation of its harmonic spectrum, by frozen waves, found no imaginary mode at its own wavevectors.", "The remaining notes are on the crystal's structure and ground state.", "The crystal lies 76 meV per atom above another structure of this formula, one from the Materials Project in space group P2_1/c."]}, "run_times": {"this_property": ["Drawing of randomly displaced supercells: 7 s on 4 vCPUs (AMD EPYC).", "r²SCAN single point, 74 runs: from 13 s (144 atoms, 1 k-point) to 70 s (240 atoms, 2 k-points) on 16 vCPUs, summing to 41 min.", "r²SCAN DFPT permittivity and Born charges with their ground state (48 atoms, 16 k-points, further k-points of its own for the field's response): 40 s on 16 vCPUs (AMD EPYC).", "phono3py and FourPhonon, phonon Boltzmann transport with three-phonon scattering and randomly sampled four-phonon processes, after a fit of force constants to given forces (48 atoms, 90 three-phonon q-points): 24 min on 16 vCPUs (AMD EPYC).", "Together these used 18 vCPU-hours."]}}